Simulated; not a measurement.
{"formula": "Mg3NpO6", "space_group": "R-3", "property": "band gap", "method": {"name": "HSE06, without phonons or spin–orbit coupling", "program": "dft", "known_error": "We have no test on such magnets, and in our tests on four magnetic dioxides of actinides HSE06 missed the measured gap by 0.3 eV on average."}, "notes": ["The least direct gap is taken within one spin.", "Spin–orbit coupling, which is left out, splits a partly filled f shell, and may change this gap markedly.", "Coordinates of k are in the reciprocal axes of the conventional cell.", "The remaining notes are on the crystal's structure and ground state.", "A partly filled 5f shell has several states in r²SCAN, and a calculation can end in one that is up to 0.1 eV per atom above the lowest, with another gap and another ranking of the magnetic orders.", "The ground state's moments on neptunium are the spins alone, without the orbital moments that spin–orbit coupling brings. The real moments on neptunium, and their order, may be quite different, or they may vanish.", "r²SCAN puts the filled 5f levels of neptunium too high and the empty ones too low, so the real gap may be much wider than r²SCAN's, as it was by 1.5 to 2 eV in our tests of three dioxides.", "r²SCAN can choose the wrong magnetic order, or give one to a crystal that really has none."], "caution": "The crystal's structure or ground state is in some doubt; see the notes after the results.", "values": {"band_gap_eV": 4.15, "gap_type": "between opposite spins", "valence_top_at": "Γ", "conduction_bottom_at": "zone-boundary point k = (0, 1, 0.5)", "least_direct_gap_eV": 4.26, "least_direct_gap_at": "Γ", "band_gap_with_spin_orbit_eV": null}, "structure": {"cell": {"a": 8.842, "c": 10.541}, "sites": [["Mg", "18f", 0.04, 0.2665, 0.2112], ["Np", "3a", 0, 0, 0], ["Np", "3b", 0, 0, 0.5], ["O", "18f", 0.0222, 0.1892, 0.8762], ["O", "18f", 0.0249, 0.2098, 0.3983]], "relaxed_in": "r²SCAN", "starting_structure": "a calculated one from the Alexandria database"}, "ground_state": {"method": "r²SCAN", "program": "dft", "energy_above_hull_meV_per_atom": 43, "band_gap_eV": 2.23, "band_gap_with_spin_orbit_eV": 1.85, "magnetic_order": "ferrimagnetic", "kind_of_order_is_decided_in_this_method": false}, "notes_on_the_results": {"notes": ["The valence top is in the spin of the negative moments, and the conduction bottom in the other.", "HSE06 with spin–orbit coupling isn't set up here for magnets. The change that the coupling makes in r²SCAN would leave a gap of 3.78 eV, but what it does to this partly filled shell there needn't hold in HSE06.", "The remaining notes are on the crystal's structure and ground state.", "The magnetic order is undecided, since the lowest states are too close to rank with confidence. Its opposed Np moments are equal, as in an antiferromagnet, and it counts as ferrimagnetic only because no symmetry relates their sites."]}, "run_times": {"this_property": ["HSE06 single point with band energies, 2 runs (20 atoms, 32 k-points, bands at 3 k-points, spin-polarised): 2.8 to 3.7 min each on 16 vCPUs (Intel Xeon).", "PBEsol+U single point, 2 runs (20 atoms, 3×3×3 k-mesh, spin-polarised): 15 to 20 s each on 4 vCPUs (Intel Xeon).", "PBEsol+U search for the lowest filling of the orbitals (20 atoms, 3×3×3 k-mesh, spin-polarised, light settings): 18 s on 4 vCPUs (Intel Xeon).", "Together these used 1.8 vCPU-hours."]}}